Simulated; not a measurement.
{"formula": "WSe2", "space_group": "P6_3mc", "property": "spontaneous polarisation and its reversal", "method": {"name": "r²SCAN+rVV10, by the Berry phase along a path from a relaxed non-polar structure, at 0 K", "program": "The DFT code, with our own scripts for that structure, the path, the branch and the barrier", "known_error": "In our tests on 22 ferroelectric phases, the polarisation at 0 K was typically 28% from the one measured at finite temperature and usually too high, by half or more in all five with barriers under 5 meV per atom. At worst it was 6.6 times the measured one in SrBi₂Ta₂O₉ and 3.5 times in Sn₂P₂S₆, or 1.9 and 2.3 times other published values, which we took up only after seeing those misses. No measurement tests the barrier or the field."}, "notes": ["The reference was relaxed with its symmetry held, and is given with its own axes, origin and order of sites.", "The reference is the top of the path. Another route could be easier.", "References were sought only in the crystal's primitive cell. An antipolar order that needs a larger cell wasn't tried, and could lie far lower, even below the crystal.", "The values leave out spin–orbit coupling.", "The remaining notes are on the crystal's structure and ground state.", "The gap in r²SCAN+rVV10 is typically 20 to 30% too narrow, by our tests."], "caution": "Some of these results are doubtful; see the notes after them.", "values": {"spontaneous_polarisation_μC_per_cm2": 0, "switching_barrier_upper_bound_meV_per_atom": 2.6, "polar_well_depth_upper_bound_meV_per_atom": 2.6, "ideal_switching_field_upper_bound_MV_per_cm": null, "reference_band_gap_eV": 1.22, "reference_energy_above_the_crystal_meV_per_atom": 2.6, "reference_structure": {"space_group": "Cmce", "cell": {"a": 3.305, "b": 5.714, "c": 26.717}, "sites": [["W", "8f", 0, 0.0003, 0.1249], ["Se", "8f", 0, 0.1668, 0.3128], ["Se", "8f", 0, 0.1668, 0.4374]]}}, "structure": {"cell": {"a": 3.303, "c": 26.5}, "sites": [["W", "2b", "1/3", "2/3", 0], ["W", "2b", "1/3", "2/3", 0.2517], ["Se", "2a", 0, 0, 0.0628], ["Se", "2a", 0, 0, 0.4372], ["Se", "2b", "1/3", "2/3", 0.6889], ["Se", "2b", "1/3", "2/3", 0.8145]], "relaxed_in": "r²SCAN+rVV10", "starting_structure": "a calculated one from the Open Quantum Materials Database"}, "ground_state": {"method": "r²SCAN+rVV10", "program": "dft", "energy_above_hull_meV_per_atom": 5, "magnetic_order": "none"}, "notes_on_the_results": {"notes": ["The polarisation is under 0.3 μC/cm², which the calculation doesn't resolve, and is given as 0. The polarisation is the change from the reference, a non-polar structure halfway to the reversed crystal, on the one branch that the Berry phase follows over 8 points of a path from there to the crystal, which are interpolated and not relaxed. It is the charge that this route carries, and one that moves other atoms, or turns whole molecules, can give another size or the opposite sign.", "No switching field is given, since the polarisation is under 1 μC/cm².", "The path has a gap at every point that was calculated.", "Another reference, in space group P6_3/mmc, lies 137 meV per atom above the crystal. It gives no polarisation, since it has no gap, or one under 0.15 eV, in r²SCAN+rVV10 (whose gaps are usually too narrow).", "The search went on to far references, which take a large shear, or a shift of over 1.2 Å for some atom or 0.56 Å as a root mean square, but any that DFT was given couldn't be relaxed, or changed too far as it relaxed.", "The remaining notes are on the crystal's structure and ground state.", "The crystal lies 5 meV per atom above another structure of this formula, a measured one (COD 9012193) in space group P6_3/mmc."]}, "run_times": {"this_property": ["r²SCAN+rVV10 relaxation, 14 runs (12 atoms): from 9 s (49 k-points, 2 steps) to 34 s (192 k-points, 9 steps) on 16 vCPUs (AMD EPYC), summing to 4.7 min.", "r²SCAN+rVV10 single point with band energies (12 atoms, 49 k-points, bands at 83 k-points): 12 s on 16 vCPUs (AMD EPYC).", "r²SCAN+rVV10 single point with band energies (12 atoms, 49 k-points, bands at 32 k-points): 14 s on 4 vCPUs (AMD EPYC).", "r²SCAN+rVV10 single point with Berry-phase polarisation, 8 runs (12 atoms, 162 k-points): 17 to 42 s each on 4 vCPUs (AMD EPYC), summing to 4.1 min.", "Together these used 96 vCPU-minutes."]}}